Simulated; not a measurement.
{"formula": "Ca2Pt3AuSi4", "space_group": "P-4m2", "property": "Bader charges", "method": {"name": "r²SCAN, with Bader's analysis of the density", "program": "our DFT code", "known_error": "In our tests on over 100 crystals, our DFT code's and VASP's mean charges of an element differed by 0.01 e in the median, and by about 0.3 e at most, in perchlorates, where our DFT code's match a calculation with all the electrons."}, "notes": ["Sites are numbered by element in the order of the structure's list, and are given only where an element's atoms differ by 0.05 e or more.", "A Bader charge is not an oxidation state: in a salt it's usually smaller, and in an alloy it also counts how the atoms share the space.", "Our own script averages the atoms' charges, and gives any maximum of the density on a bond between two like atoms of a non-metal or metalloid to those atoms.", "Electrons between the atoms, as in an electride, count as an atom's unless the density has a maximum there.", "The values leave out spin–orbit coupling."], "values": {"mean_charges_e": {"Ca": 1.43, "Pt": -1.77, "Au": -0.94, "Si": 0.85}, "charges_of_unlike_sites_e": {"Pt1": -1.19, "Pt2": -2.06, "Si1": 0.99, "Si2": 0.97, "Si3": 0.72}, "mean_basin_volumes_Å3": {"Ca": 13.0, "Pt": 25.6, "Au": 22.5, "Si": 13.1}}, "structure": {"cell": {"a": 4.239, "c": 9.889}, "sites": [["Ca", "2g", 0, 0.5, 0.2551], ["Pt", "1a", 0, 0, 0], ["Pt", "2g", 0, 0.5, 0.6221], ["Au", "1b", 0.5, 0.5, 0], ["Si", "1c", 0.5, 0.5, 0.5], ["Si", "1d", 0, 0, 0.5], ["Si", "2g", 0, 0.5, 0.8644]], "relaxed_in": "r²SCAN", "starting_structure": "a calculated one from the Alexandria database"}, "ground_state": {"method": "r²SCAN", "program": "our DFT code", "energy_above_hull_meV_per_atom": 6, "magnetic_order": "none"}, "run_times": {"this_property": ["Our DFT code, r²SCAN single point with Bader charges (10 atoms, 486 k-points): 45 s on 4 vCPUs (AMD EPYC)."]}}